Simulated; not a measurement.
{"formula": "C9H16O3", "space_group": "P2_1", "property": "Bader charges", "method": {"name": "r²SCAN+rVV10, with Bader's analysis of the density", "program": "our DFT code", "known_error": "In our tests on over 100 crystals, our DFT code's and VASP's mean charges of an element differed by 0.01 e in the median, and by about 0.3 e at most, in perchlorates, where our DFT code's match a calculation with all the electrons."}, "notes": ["Sites are numbered by element in the order of the structure's list, and are given only where an element's atoms differ by 0.05 e or more.", "A Bader charge is not an oxidation state: in a salt it's usually smaller, and in an alloy it also counts how the atoms share the space.", "Our own script averages the atoms' charges, and gives any maximum of the density on a bond between two like atoms of a non-metal or metalloid to those atoms.", "The remaining notes are on the crystal's structure and ground state.", "In a crystal of molecules, the gap in r²SCAN+rVV10 was typically 35 to 45% narrower than by G₀W₀ in our tests."], "structure": {"cell": {"a": 4.633, "b": 11.45, "c": 8.56, "beta": 101.23}, "sites": [["C", "2a", 0.0754, 0, 0.163], ["C", "2a", 0.0789, 0.4388, 0.7182], ["C", "2a", 0.0701, 0.6032, 0.1035], ["C", "2a", 0.0956, 0.4892, 0.012], ["C", "2a", 0.1509, 0.128, 0.2031], ["C", "2a", 0.2089, 0.6948, 0.0162], ["C", "2a", 0.211, 0.5974, 0.2784], ["C", "2a", 0.2422, 0.1578, 0.3776], ["C", "2a", 0.3535, 0.2827, 0.4047], ["H", "2a", 0.0013, 0.4182, 0.0717], ["H", "2a", 0.067, 0.9321, 0.3981], ["H", "2a", 0.0572, 0.1427, 0.4374], ["H", "2a", 0.0944, 0.534, 0.3386], ["H", "2a", 0.1646, 0.123, 0.9096], ["H", "2a", 0.1444, 0.3504, 0.7576], ["H", "2a", 0.1815, 0.3445, 0.3541], ["H", "2a", 0.2015, 0.6822, 0.3351], ["H", "2a", 0.2867, 0.957, 0.1671], ["H", "2a", 0.2774, 0.485, 0.7027], ["H", "2a", 0.3271, 0.155, 0.1423], ["H", "2a", 0.4147, 0.096, 0.4293], ["H", "2a", 0.4195, 0.3017, 0.5316], ["H", "2a", 0.4409, 0.571, 0.2937], ["H", "2a", 0.4427, 0.3908, -0.0019], ["H", "2a", 0.542, 0.2979, 0.3476], ["O", "2a", 0.1032, 0.7028, 0.86], ["O", "2a", 0.4026, 0.4713, 0.0241], ["O", "2a", 0.4151, 0.7568, 0.0762]], "relaxed_in": "r²SCAN+rVV10", "starting_structure": "a measured one from the Crystallography Open Database"}, "values": {"mean_charges_e": {"C": 0.29, "H": 0.06, "O": -1.19}, "charges_of_unlike_sites_e": {"C1": 0.03, "C2": -0.02, "C3": 0.03, "C4": 0.54, "C5": 0.4, "C6": 1.61, "C7": 0.0, "C8": 0.04, "C9": -0.02, "H1": 0.03, "H2": 0.0, "H3": 0.01, "H4": 0.01, "H5": 0.08, "H6": 0.03, "H7": 0.01, "H8": 0.02, "H9": 0.05, "H10": 0.0, "H11": 0.05, "H12": 0.01, "H13": 0.01, "H14": 0.03, "H15": 0.62, "H16": 0.02, "O1": -1.14, "O2": -1.18, "O3": -1.25}, "mean_basin_volumes_Å3": {"C": 7.7, "H": 6.4, "O": 15.4}}, "ground_state": {"method": "r²SCAN+rVV10", "program": "our DFT code", "energy_above_hull_meV_per_atom": 113, "magnetic_order": "none"}, "notes_on_the_results": {"notes": ["The remaining notes are on the crystal's structure and ground state.", "Its volume ends 6% smaller than in the measured structure from which it began. The calculation leaves out thermal and zero-point expansion."]}, "run_times": {"this_property": ["Our DFT code, r²SCAN+rVV10 single point with Bader charges (56 atoms, 108 k-points): 33 s on 16 vCPUs (AMD EPYC)."]}}